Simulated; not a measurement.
{"formula": "Ba2PtAuIn4", "space_group": "Amm2", "property": "plasma frequency and Fermi velocity", "method": {"name": "r²SCAN", "program": "The DFT code and BoltzTraP2 26.3.1", "known_error": "In our tests on 28 metals, its plasma frequencies missed the measured ones by 13% in the median and were mostly too high, most of all in the magnets Fe and FeSn, at 1.7 and 2.6 times the measured."}, "notes": ["BoltzTraP2 interpolated the bands from 1060 irreducible k-points. The sums over the Fermi surface are at 300 K, without spin–orbit coupling. The plasma frequency is Drude's, unscreened. All electrons are taken to have one mean free path λ, which isn't calculated. Correlations that make electrons heavier are left out."], "structure": {"cell": {"a": 8.029, "b": 4.546, "c": 12.268}, "sites": [["Ba", "2a", 0, 0, 0], ["Ba", "2b", 0.5, 0, 0.0988], ["Pt", "2a", 0, 0, 0.2731], ["Au", "2b", 0.5, 0, 0.8208], ["In", "4c", 0.1881, 0, 0.7142], ["In", "4c", 0.3015, 0, 0.385]], "relaxed_in": "r²SCAN", "starting_structure": "a calculated one from the Open Quantum Materials Database"}, "values": {"plasma_frequency_eV": 3.84, "rms_fermi_velocity_1e5_m_per_s": 5.55, "resistivity_times_mean_free_path_1e-16_ohm_m2": 19.7, "lowest_plasma_frequency_eV": 3.2, "highest_plasma_frequency_eV": 4.19, "resistivity_times_mean_free_path_along_best_axis_1e-16_ohm_m2": 17.4, "resistivity_times_mean_free_path_along_worst_axis_1e-16_ohm_m2": 26.2}, "ground_state": {"method": "r²SCAN", "program": "dft", "energy_above_hull_meV_per_atom": 18, "magnetic_order": "none"}, "notes_on_the_results": {"notes": ["The plasma frequency is 4.19 eV along a, 4.06 along b and 3.20 along c, with a root mean square of 3.84. On their own k-mesh, these sums have 0.51 states per eV and atom at the Fermi level.", "The resistivity times λ is 17.4 × 10⁻¹⁶ Ω m² along b, 17.5 along a and 26.2 along c, with a harmonic mean of 19.7."]}, "run_times": {"this_property": ["r²SCAN single point with band energies (8 atoms, 240 k-points, bands at 70 k-points): 35 s on 4 vCPUs (AMD EPYC).", "r²SCAN single point with band energies, 6 runs (8 atoms, 240 k-points): from 18 s (bands at 172 k-points) to 51 s (bands at 1,060 k-points) on 16 vCPUs (AMD EPYC), summing to 2.8 min.", "BoltzTraP2, band interpolation and Boltzmann transport, 4 runs (8 atoms, 5 bands): from 3 s (70 irreducible k-points) to 7 s (1,060 irreducible k-points) on 4 vCPUs (AMD EPYC), summing to 19 s.", "Together these used 48 vCPU-minutes."]}}